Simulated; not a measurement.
{"formula": "SrCd3(CO3)4", "space_group": "R32", "property": "refractive index and optical absorption", "method": {"name": "r²SCAN by independent particles, moved to HSE06's gap, without excitons, local fields, phonons or spin–orbit coupling", "program": "dft", "known_error": "In our tests on 54 crystals with direct gaps over 1.2 eV, it missed the refractive index measured below the gap by 3% on average, while Abbe numbers were about a quarter too high, and absorption near the edge was often only half the measured."}, "notes": ["Local fields, which are strong in a molecule or a molecular ion, would lower the index most along its bonds, and can halve the birefringence, though they hardly changed a carbonate's.", "The remaining notes are on the crystal's structure and ground state.", "The gap in r²SCAN is typically 20 to 30% too narrow, by our tests."], "structure": {"cell": {"a": 10.058, "c": 8.496}, "sites": [["Sr", "3a", 0, 0, 0], ["Cd", "9d", 0.5294, 0, 0], ["C", "3b", 0, 0, 0.5], ["C", "9e", 0.4665, 0, 0.5], ["O", "9e", 0.5948, 0, 0.5], ["O", "9e", 0.8721, 0, 0.5], ["O", "18f", 0.0072, 0.2049, 0.8235]], "relaxed_in": "r²SCAN", "starting_structure": "a calculated one from the Alexandria database"}, "values": {"refractive_index_at_long_wavelengths": 1.69, "electronic_permittivity": 2.85, "refractive_index_at_589_nm": 1.71, "refractive_index_at_589_nm_by_polarisation": {"across c": 1.76, "along c": 1.58}, "birefringence_at_long_wavelengths": 0.171, "birefringence_at_589_nm": 0.181, "abbe_number": 56, "onset_of_direct_absorption_at_1_per_μm_eV": 6.05, "onset_above_band_gap_eV": 0.98, "onset_of_direct_absorption_at_10_per_μm_eV": 6.92, "direct_absorption_at_589_nm_per_μm": 0, "efficiency_of_an_ideal_solar_cell_0.5_μm_thick_by_direct_absorption_percent": 0.0}, "ground_state": {"method": "r²SCAN", "program": "dft", "energy_above_hull_meV_per_atom": 28, "magnetic_order": "none"}, "notes_on_the_results": {"notes": ["Every transition is moved up by 1.32 eV, which makes the least direct gap 5.61 eV, as in HSE06. The band gap in HSE06 is 5.06 eV, and without phonons nothing is absorbed between the two.", "The transition across r²SCAN's least direct gap, at Γ, is forbidden or nearly so: its Kane energy 2|p|²/m is under 0.01 eV. The first transition at that point whose mean Kane energy is 1 eV or more lies 1.39 eV higher.", "Direct absorption that is under 1 per μm, but can still matter in a thick piece, begins at the least direct gap of 5.61 eV.", "Some polarisation reaches 1 per μm at 5.94 eV, and at 6.36 eV all of them do, a spread of 0.42 eV. By axis, it is first reached at 5.94 eV across c and 6.36 eV along c. In between, the strongest absorption falls back to 1.5 per μm, at 6.36 eV.", "Up to 13 eV, the mean ε₂, smoothed by 0.1 eV, has peaks of 2.4 at 7.8 eV, 3.2 at 9.1 eV and 2.0 at 11.8 eV.", "The onsets share the error of HSE06's gap. In our tests on crystals other than halides to which it gave 4 to 6 eV, HSE06 missed 14 measured band gaps by 0.4 eV on average, nearly always too narrow, and 28 edges of absorption by as much, either way."]}, "run_times": {"this_property": ["HSE06 single point with band energies (20 atoms, 3×3×3 k-mesh, bands at 3 k-points): 33 s on 16 vCPUs (Intel Xeon).", "r²SCAN single point with independent-particle optics (20 atoms, 80 k-points, 140 bands, k·p interpolation between the k-points): 67 s on 4 vCPUs (Intel Xeon).", "r²SCAN single point with independent-particle optics (20 atoms, 80 k-points, 1 k-point for the optics, 39 empty bands): 27 s on 4 vCPUs (Intel Xeon).", "Together these used 15 vCPU-minutes."]}}